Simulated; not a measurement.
{"formula": "BaSr3Bi2O", "space_group": "I4mm", "property": "band gap under pressure", "method": {"name": "r²SCAN+rVV10, from cells of slightly less and more volume with the shape and atoms relaxed, at 0 K", "program": "dft", "known_error": "In our tests of r²SCAN on nine mostly stiff crystals without moments, the gap's dE/d ln V was on average 1.0 eV from the measured one and its dE/dP 7 meV per GPa, though a soft crystal's error per GPa can be many times that."}, "notes": ["The remaining notes are on the crystal's structure and ground state.", "The ground state's two gaps alone don't show whether spin–orbit coupling has inverted the bands.", "Without spin–orbit coupling, the gap in r²SCAN+rVV10 of a compound of Pb, Bi or Po can be far wider than the real one, as it is in PbTe and Bi₂Te₃.", "With spin–orbit coupling a gap in r²SCAN+rVV10 is usually too narrow, unless the bands are inverted, so it needn't be nearer the real one than the gap without."], "caution": "Some of these results are doubtful; see the notes after them.", "values": {"gap_slope_with_pressure_meV_per_GPa": -50.6, "gap_slope_with_log_volume_eV": 1.91, "least_direct_gap_slope_with_log_volume_eV": 1.91, "hydrostatic_bulk_modulus_GPa": 37.7}, "structure": {"cell": {"a": 5.041, "c": 17.966}, "sites": [["Ba", "2a", 0, 0, 0], ["Sr", "2a", 0, 0, 0.3346], ["Sr", "4b", 0, 0.5, 0.1768], ["Bi", "2a", 0, 0, 0.5391], ["Bi", "2a", 0, 0, 0.8094], ["O", "2a", 0, 0, 0.1913]], "relaxed_in": "r²SCAN+rVV10", "starting_structure": "a calculated one, made by putting other elements into a structure from the Materials Project or the Crystallography Open Database and relaxing it with the learned potential PET-OMat"}, "ground_state": {"method": "r²SCAN+rVV10", "program": "dft", "energy_above_hull_meV_per_atom": 0, "band_gap_eV": 1.04, "band_gap_with_spin_orbit_eV": 0.52, "magnetic_order": "none"}, "notes_on_the_results": {"notes": ["With 2% less and more volume (steps of 0.02 in ln V), and the shape and atoms relaxed, the pressure changes by +0.79 and −0.71 GPa, which is a bulk modulus of 37.7 GPa. Each 1% of volume changes a by 0.26% and c by 0.49%.", "The r²SCAN+rVV10 gap changes by −39 meV when squeezed and by +37 meV when stretched, so dE/d ln V is 1.91 eV and dE/dP is −50.6 meV per GPa.", "The gap stays direct, so the least direct gap has nearly the same slope.", "Spin–orbit coupling more than halves the gap in r²SCAN+rVV10, so these values, which leave it out, may be far off."]}, "run_times": {"this_property": ["r²SCAN+rVV10 relaxation in a fixed cell, 5 runs (7 atoms, 243 k-points): from 8 s (1 step) to 19 s (5 steps) on 16 vCPUs (AMD EPYC), summing to 66 s.", "r²SCAN+rVV10 single point with band energies, 3 runs (7 atoms, 75 k-points): from 9 s (bands at 18 k-points) to 12 s (bands at 27 k-points) on 4 vCPUs (AMD EPYC), summing to 32 s.", "Together these used 20 vCPU-minutes."]}}